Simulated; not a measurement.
{"series": "GaN with n Gd on cation sites, in a cell of 48 formula units, as a film at -3% strain", "what_changes": "the number n", "about": "These values are gathered from the members' own records, and the series may have further members that aren't given here. A pair of members is compared in the methods that have both. The methods disagree on it if two put it in opposite orders, each by more than any stated margin, and it's otherwise too close to tell if one is within that margin. Signs are counted likewise. A percentage is null where the mean size is within the margin. Agreement between methods doesn't show that they're right.", "quantities": [{"quantity": "the wurtzite phase's gap, in eV", "methods_and_checks": ["DFT, from structures that the learned potential PET-MAD proposed. Each semilocal functional has its own relaxations, and any other method is a single point on those of r²SCAN+rVV10. A film is a bulk cell, strained from its own composition's stress-free wurtzite phase. The gap counts a defect's level. The nearest checks against measurements follow. The HSE06 gap, against AlScN, AlBN, AlYN and ZnMgO films: 12% off on 13 values (mark 10%); the changes are 39% off; 7 of 8 go the right way. This missed our marks."], "members": [{"member": "n = 0 (Ga48N48)", "r²SCAN+rVV10": 2.44, "r²SCAN": 2.45, "PBEsol": 1.95, "LDA": 2.18, "HSE06": 3.37, "G₀W₀@r²SCAN": 3.74}, {"member": "n = 4 (Ga44Gd4N48)", "r²SCAN+rVV10": 2.42, "r²SCAN": 2.42, "PBEsol": 1.95, "LDA": 2.17, "HSE06": 3.3}, {"member": "n = 8 (Ga40Gd8N48)", "r²SCAN+rVV10": 2.25, "r²SCAN": 2.26, "PBEsol": 1.8, "LDA": 1.97, "HSE06": 3.13}, {"member": "n = 16 (Ga32Gd16N48)", "r²SCAN+rVV10": 2.15, "r²SCAN": 2.16, "PBEsol": 1.74, "LDA": 1.88, "HSE06": 2.94}], "agreement": {"margin": 0.03, "all methods": {"on_each_member's_sign": {"agree": 4, "disagree": 0}, "on_each_pair's_order": {"agree": 5, "disagree": 0, "too_close_to_tell": 1}}, "r²SCAN against r²SCAN+rVV10": {"on_each_member's_sign": {"agree": 4, "disagree": 0}, "on_each_pair's_order": {"agree": 5, "disagree": 0, "too_close_to_tell": 1}, "mean_difference": 0.0075, "mean_absolute_difference_as_percent_of_the_mean_size": 0.3, "mean_absolute_difference_in_changes_between_members_as_percent_of_their_mean_size": 2.9}, "PBEsol against r²SCAN+rVV10": {"on_each_member's_sign": {"agree": 4, "disagree": 0}, "on_each_pair's_order": {"agree": 5, "disagree": 0, "too_close_to_tell": 1}, "mean_difference": -0.455, "mean_absolute_difference_as_percent_of_the_mean_size": 19.7, "mean_absolute_difference_in_changes_between_members_as_percent_of_their_mean_size": 25.0}, "LDA against r²SCAN+rVV10": {"on_each_member's_sign": {"agree": 4, "disagree": 0}, "on_each_pair's_order": {"agree": 5, "disagree": 0, "too_close_to_tell": 1}, "mean_difference": -0.265, "mean_absolute_difference_as_percent_of_the_mean_size": 11.4, "mean_absolute_difference_in_changes_between_members_as_percent_of_their_mean_size": 9.6}, "HSE06 against r²SCAN+rVV10": {"on_each_member's_sign": {"agree": 4, "disagree": 0}, "on_each_pair's_order": {"agree": 5, "disagree": 0, "too_close_to_tell": 1}, "mean_difference": 0.87, "mean_absolute_difference_as_percent_of_the_mean_size": 37.6, "mean_absolute_difference_in_changes_between_members_as_percent_of_their_mean_size": 40.4}}}, {"quantity": "the barrier to uniform reversal by the layered hexagonal structure, in meV per formula unit", "methods_and_checks": ["DFT, from structures that the learned potential PET-MAD proposed. Each semilocal functional has its own relaxations, and any other method is a single point on those of r²SCAN+rVV10. A film is a bulk cell, strained from its own composition's stress-free wurtzite phase. A barrier is its top over the starting state, so it leaves out the larger climb from any lower structure on the way. Barriers have no measured values. The nearest checks against measurements follow, for r²SCAN+rVV10. The steepest slope of a uniform reversal's energy against its polarisation, in stress-free cells, against alloy films' coercive fields: 4.0 times as large on 9 values (mark 50%). This missed our marks. In clamped AlScN it's 6 times. Films switch by nuclei and moving walls. That slope's relative changes, against those of coercive fields: the changes are 39% off; 12 of 14 go the right way. This met our marks."], "members": [{"member": "n = 0 (Ga48N48)", "note": "Its own record lists a doubt. The single point of the top of the route by the layered hexagonal structure gave no value in RPA.", "r²SCAN+rVV10": 720.8, "r²SCAN": 693.8, "PBEsol": 677.0, "LDA": 717.5, "HSE06": 696.8}, {"member": "n = 4 (Ga44Gd4N48)", "r²SCAN+rVV10": 599.7, "r²SCAN": 570.1, "PBEsol": 565.2, "LDA": 602.1, "HSE06": 569.5}, {"member": "n = 8 (Ga40Gd8N48)", "r²SCAN+rVV10": 547.7, "r²SCAN": 522.4, "PBEsol": 516.0, "LDA": 548.4, "HSE06": 521.7}, {"member": "n = 16 (Ga32Gd16N48)", "r²SCAN+rVV10": 431.3, "r²SCAN": 411.8, "PBEsol": 406.6, "LDA": 430.7, "HSE06": 418.6}], "agreement": {"margin": 2.0, "all methods": {"on_each_member's_sign": {"agree": 4, "disagree": 0}, "on_each_pair's_order": {"agree": 6, "disagree": 0}}, "r²SCAN against r²SCAN+rVV10": {"on_each_member's_sign": {"agree": 4, "disagree": 0}, "on_each_pair's_order": {"agree": 6, "disagree": 0}, "mean_difference": -25.4, "mean_absolute_difference_as_percent_of_the_mean_size": 4.4, "mean_absolute_difference_in_changes_between_members_as_percent_of_their_mean_size": 3.5}, "PBEsol against r²SCAN+rVV10": {"on_each_member's_sign": {"agree": 4, "disagree": 0}, "on_each_pair's_order": {"agree": 6, "disagree": 0}, "mean_difference": -33.7, "mean_absolute_difference_as_percent_of_the_mean_size": 5.9, "mean_absolute_difference_in_changes_between_members_as_percent_of_their_mean_size": 6.5}, "LDA against r²SCAN+rVV10": {"on_each_member's_sign": {"agree": 4, "disagree": 0}, "on_each_pair's_order": {"agree": 6, "disagree": 0}, "mean_difference": -0.2, "mean_absolute_difference_as_percent_of_the_mean_size": 0.3, "mean_absolute_difference_in_changes_between_members_as_percent_of_their_mean_size": 2.0}, "HSE06 against r²SCAN+rVV10": {"on_each_member's_sign": {"agree": 4, "disagree": 0}, "on_each_pair's_order": {"agree": 6, "disagree": 0}, "mean_difference": -23.2, "mean_absolute_difference_as_percent_of_the_mean_size": 4.0, "mean_absolute_difference_in_changes_between_members_as_percent_of_their_mean_size": 5.9}}}, {"quantity": "the barrier on the lowest free path found, in meV per formula unit", "methods_and_checks": ["DFT, from structures that the learned potential PET-MAD proposed. Each semilocal functional has its own relaxations, and any other method is a single point on those of r²SCAN+rVV10. A film is a bulk cell, strained from its own composition's stress-free wurtzite phase. A barrier is its top over the starting state, so it leaves out the larger climb from any lower structure on the way. On a free path the rows of atoms needn't reverse in step, so its barrier depends on the cell's size. The main method is r²SCAN+rVV10. The other methods have only the saddle that is highest in the main one. Barriers have no measured values. The nearest checks against measurements follow, for r²SCAN+rVV10. The steepest slope of a uniform reversal's energy against its polarisation, in stress-free cells, against alloy films' coercive fields: 4.0 times as large on 9 values (mark 50%). This missed our marks. In clamped AlScN it's 6 times. Films switch by nuclei and moving walls. That slope's relative changes, against those of coercive fields: the changes are 39% off; 12 of 14 go the right way. This met our marks."], "members": [{"member": "n = 0 (Ga48N48)", "r²SCAN+rVV10": 148.2, "r²SCAN": 140.0, "PBEsol": 139.1, "LDA": 149.0, "HSE06": 137.2}, {"member": "n = 4 (Ga44Gd4N48)", "r²SCAN+rVV10": 107.8, "r²SCAN": 101.0, "PBEsol": 101.3, "LDA": 108.8, "HSE06": 97.8}, {"member": "n = 8 (Ga40Gd8N48)", "r²SCAN+rVV10": 99.3, "r²SCAN": 93.2, "PBEsol": 93.2, "LDA": 100.1, "HSE06": 90.1}, {"member": "n = 16 (Ga32Gd16N48)", "note": "Its own record lists a doubt. On the free path HSE06 has only a point at the r²SCAN+rVV10 top, and is much lower there. Its own top may lie elsewhere on that path and be higher.", "r²SCAN+rVV10": 49.6, "r²SCAN": 39.3, "PBEsol": 45.6, "LDA": 53.2, "HSE06": 30.6}], "agreement": {"margin": 2.0, "all methods": {"on_each_member's_sign": {"agree": 4, "disagree": 0}, "on_each_pair's_order": {"agree": 6, "disagree": 0}}, "r²SCAN against r²SCAN+rVV10": {"on_each_member's_sign": {"agree": 4, "disagree": 0}, "on_each_pair's_order": {"agree": 6, "disagree": 0}, "mean_difference": -7.85, "mean_absolute_difference_as_percent_of_the_mean_size": 7.8, "mean_absolute_difference_in_changes_between_members_as_percent_of_their_mean_size": 4.6}, "PBEsol against r²SCAN+rVV10": {"on_each_member's_sign": {"agree": 4, "disagree": 0}, "on_each_pair's_order": {"agree": 6, "disagree": 0}, "mean_difference": -6.42, "mean_absolute_difference_as_percent_of_the_mean_size": 6.3, "mean_absolute_difference_in_changes_between_members_as_percent_of_their_mean_size": 5.2}, "LDA against r²SCAN+rVV10": {"on_each_member's_sign": {"agree": 4, "disagree": 0}, "on_each_pair's_order": {"agree": 6, "disagree": 0}, "mean_difference": 1.55, "mean_absolute_difference_as_percent_of_the_mean_size": 1.5, "mean_absolute_difference_in_changes_between_members_as_percent_of_their_mean_size": 2.8}, "HSE06 against r²SCAN+rVV10": {"on_each_member's_sign": {"agree": 4, "disagree": 0}, "on_each_pair's_order": {"agree": 6, "disagree": 0}, "mean_difference": -12.3, "mean_absolute_difference_as_percent_of_the_mean_size": 12.2, "mean_absolute_difference_in_changes_between_members_as_percent_of_their_mean_size": 10.0}}}, {"quantity": "the polarisation that reverses by the layered hexagonal structure, in μC/cm²", "methods_and_checks": ["DFT, from structures that the learned potential PET-MAD proposed. Each semilocal functional has its own relaxations, and any other method is a single point on those of r²SCAN+rVV10. A film is a bulk cell, strained from its own composition's stress-free wurtzite phase. The nearest checks against measurements follow, for r²SCAN+rVV10. The polarisation, against the remanent one of AlScN, AlBN, AlYN, AlGdN, GaScN and ZnMgO films: 7% off on 15 values (mark 10%); the changes are 37% off; 6 of 6 go the right way. This met our marks."], "members": [{"member": "n = 0 (Ga48N48)", "r²SCAN+rVV10": 147.3, "r²SCAN": 146.3, "PBEsol": 146.5, "LDA": 150.0}, {"member": "n = 4 (Ga44Gd4N48)", "r²SCAN+rVV10": 140.6, "r²SCAN": 139.7, "PBEsol": 140.2, "LDA": 143.3}, {"member": "n = 8 (Ga40Gd8N48)", "r²SCAN+rVV10": 134.7, "r²SCAN": 133.7, "PBEsol": 134.3, "LDA": 137.2}, {"member": "n = 16 (Ga32Gd16N48)", "r²SCAN+rVV10": 122.5, "r²SCAN": 121.6, "PBEsol": 122.2, "LDA": 124.8}], "agreement": {"margin": 0.3, "all methods": {"on_each_member's_sign": {"agree": 4, "disagree": 0}, "on_each_pair's_order": {"agree": 6, "disagree": 0}}, "r²SCAN against r²SCAN+rVV10": {"on_each_member's_sign": {"agree": 4, "disagree": 0}, "on_each_pair's_order": {"agree": 6, "disagree": 0}, "mean_difference": -0.95, "mean_absolute_difference_as_percent_of_the_mean_size": 0.7, "mean_absolute_difference_in_changes_between_members_as_percent_of_their_mean_size": 0.5}, "PBEsol against r²SCAN+rVV10": {"on_each_member's_sign": {"agree": 4, "disagree": 0}, "on_each_pair's_order": {"agree": 6, "disagree": 0}, "mean_difference": -0.475, "mean_absolute_difference_as_percent_of_the_mean_size": 0.3, "mean_absolute_difference_in_changes_between_members_as_percent_of_their_mean_size": 1.9}, "LDA against r²SCAN+rVV10": {"on_each_member's_sign": {"agree": 4, "disagree": 0}, "on_each_pair's_order": {"agree": 6, "disagree": 0}, "mean_difference": 2.55, "mean_absolute_difference_as_percent_of_the_mean_size": 1.9, "mean_absolute_difference_in_changes_between_members_as_percent_of_their_mean_size": 1.7}}}]}